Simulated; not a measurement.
{"material": "Al0.67Sc0.33N with Ca on 2.08% of the cation sites and Si on 2.08% of the cation sites, stress-free", "wanted": "its permittivity, stiffness and piezoelectric constants", "series": ["Al0.67Sc0.33N with 1 X on cation sites and 1 Si on cation sites, in a cell of 48 formula units, stress-free: the element X changes", "Al0.67Sc0.33N with 1 Ca on cation sites and 1 X on cation sites, in a cell of 48 formula units, stress-free: the element X changes", "Al0.67Sc0.33N with n Ca on cation sites and n Si on cation sites, in a cell of 48 formula units, stress-free: the number n changes"], "method": "Plane-wave PAW DFT in our DFT code, at 0 K, in a neutral periodic cell of 48 formula units, Al30Sc16SiCaN48, with a smooth cutoff centred at 570 eV (510 in HSE06). Structures were searched with the learned potential PET-MAD, and relaxed on the forces of r²SCAN+rVV10. The cations are in one fixed quasi-random arrangement. The cell's a and c are relaxed, and it keeps its hexagonal shape. Values in r²SCAN, PBEsol, LDA and HSE06 are each relaxed again in that functional, on its own lattice. Gaps are between the last filled and the first empty level on four k-points that include Γ, after a search for lower electronic states. Optical permittivities and Born charges are by perturbation theory, on k-points that our DFT code refines. The ions' harmonic response, the stiffness and the Berry phases are by finite differences on the k-point (¼, ¼, ¼), and in HSE06 on those four points.", "definitions": "Permittivities are relative and at fixed strain, stiffnesses are at fixed field, and piezoelectric constants are the proper ones. All are those of one domain, with no part from moving walls, hopping defects or a change of phase. Axis 3 is c, from a cation to the anion that it bonds along c, and the tensors are averaged about it. d33f = e33/C33 and e31f = e31 − e33·C13/C33 are a clamped film's, kt² = e33²/(e33² + ε₀·ε33·C33), and the sound speed is the longitudinal one at open circuit. The effective polar frequency is that at which one vibration with all the Born charges' strength would give the ions' part of the permittivity. The shifts are means along axis 3, for a field or a strain along it, and linearity is tested only there. Coordinations are Hoppe's effective ones.", "known_errors": ["Mean errors of r²SCAN+rVV10 against measurements at room temperature, with marks that were set beforehand: undoped wurtzites' stiffness, 5% on 15 values (mark 10%); undoped wurtzites' piezoelectric constants, 17% on 6 values (mark 20%); undoped wurtzites' static permittivity, 8% on 5 values (mark 15%); AlScN's stiffness, 5% on 14 values (mark 10%) and 8% on 6 changes with doping (mark 50%); AlScN's piezoelectric constants e, 10% on 11 values (mark 20%) and 22% on 2 changes with doping (mark 50%); AlScN's piezoelectric constants d, 13% on 7 values (mark 30%); d33 in wurtzite alloys other than AlScN, 57% on 4 values (mark 30%), which misses; their gain in d33, 37% on 6 changes with doping (mark 50%); AlN alloys' coupling, 36% on 7 values (mark 30%) and 65% on 2 changes with doping (mark 50%), which misses; AlN alloys' sound speed, 6% on 5 values (mark 7%) and 20% on 3 changes with doping (mark 50%); AlN alloys' static permittivity, 19% on 8 values (mark 20%); wurtzites' optical permittivity, 12% on 11 values (mark 10%) and 37% on 5 changes with doping (mark 50%), which misses.", "For AlN and its alloys alone, the sizes were off by these amounts: static permittivity −35 to +15% (9 values); constants e −13 to +24% (14 values); constants d −22 to +28% (9 values); coupling −4 to +94% (7 values); stiffness −16 to +14% (19 values); optical permittivity −6 to −3% (3 values).", "Most alloys' measured values are films' or resonators', and laboratories differ by up to about half, so that error may not all be the method's. Strained films, GaN's piezoelectric constants and hosts other than AlN, GaN and ZnO weren't checked against measurements.", "Against denser k-meshes, in three alloys, the semilocal permittivities, stiffnesses and e33 moved by 0.2% at most, and the shears' e by under 2%.", "In 8 polar cells VASP, along our DFT code's patterns of shifts, differed on average by 12.6% in the ions' part of ε33, 1.2% in e33 and 0.3% in C33.", "In 12 nitride alloys, the standard deviation between two or three quasi-random arrangements was 0 to 8% in e33, 1 to 12% in d33f and 0 to 5% in ε33."], "phases": {"wurtzite": {"static_permittivity_33": {"r²SCAN+rVV10": 13.03, "r²SCAN": 13.02, "PBEsol": 13.98, "LDA": 13.81, "HSE06": 12.85}, "static_permittivity_11": {"r²SCAN+rVV10": 9.55, "r²SCAN": 9.59, "PBEsol": 10.11, "LDA": 9.92, "HSE06": 9.35}, "optical_permittivity_33": {"r²SCAN+rVV10": 5.23, "r²SCAN": 5.2, "PBEsol": 5.73, "LDA": 5.68, "HSE06": 4.97}, "optical_permittivity_11": {"r²SCAN+rVV10": 4.99, "r²SCAN": 4.97, "PBEsol": 5.43, "LDA": 5.39, "HSE06": 4.75}, "e33_C_per_m2": {"r²SCAN+rVV10": 2.52, "r²SCAN": 2.43, "PBEsol": 2.65, "LDA": 2.8, "HSE06": 2.52}, "e31_C_per_m2": {"r²SCAN+rVV10": -0.69, "r²SCAN": -0.66, "PBEsol": -0.72, "LDA": -0.76, "HSE06": -0.68}, "e15_C_per_m2": {"r²SCAN+rVV10": -0.27, "r²SCAN": -0.25, "PBEsol": -0.27, "LDA": -0.28, "HSE06": -0.25}, "d33_pm_per_V": {"r²SCAN+rVV10": 22.7, "r²SCAN": 20.9, "PBEsol": 29.0, "LDA": 31.9, "HSE06": 22.7}, "d31_pm_per_V": {"r²SCAN+rVV10": -8.2, "r²SCAN": -7.6, "PBEsol": -10.4, "LDA": -11.5, "HSE06": -8.1}, "d15_pm_per_V": {"r²SCAN+rVV10": -2.7, "r²SCAN": -2.5, "PBEsol": -2.9, "LDA": -2.9, "HSE06": -2.5}, "d33f_pm_per_V": {"r²SCAN+rVV10": 12.17, "r²SCAN": 11.56, "PBEsol": 14.28, "LDA": 14.9, "HSE06": 12.22}, "e31f_C_per_m2": {"r²SCAN+rVV10": -2.31, "r²SCAN": -2.16, "PBEsol": -2.59, "LDA": -2.84, "HSE06": -2.3}, "thickness_coupling_kt2_percent": {"r²SCAN+rVV10": 21.0, "r²SCAN": 19.6, "PBEsol": 23.4, "LDA": 25.5, "HSE06": 21.3}, "C33_GPa": {"r²SCAN+rVV10": 207, "r²SCAN": 210, "PBEsol": 185, "LDA": 188, "HSE06": 206}, "C11_GPa": {"r²SCAN+rVV10": 303, "r²SCAN": 303, "PBEsol": 288, "LDA": 301, "HSE06": 306}, "C12_GPa": {"r²SCAN+rVV10": 147, "r²SCAN": 143, "PBEsol": 144, "LDA": 154, "HSE06": 145}, "C13_GPa": {"r²SCAN+rVV10": 133, "r²SCAN": 130, "PBEsol": 131, "LDA": 140, "HSE06": 132}, "C44_GPa": {"r²SCAN+rVV10": 99, "r²SCAN": 99, "PBEsol": 94, "LDA": 99, "HSE06": 101}, "sound_speed_along_c_km_per_s": {"r²SCAN+rVV10": 8.8, "r²SCAN": 8.8, "PBEsol": 8.46, "LDA": 8.53, "HSE06": 8.8}, "gap_eV": {"r²SCAN+rVV10": 3.78, "r²SCAN": 3.8, "PBEsol": 3.34, "LDA": 3.3, "HSE06": 4.72}, "lattice_constants_A": {"r²SCAN+rVV10": [3.271, 5.007], "r²SCAN": [3.273, 5.024], "PBEsol": [3.276, 4.989], "LDA": [3.253, 4.932], "HSE06": [3.272, 5.008]}, "what_explains_them_in_r²SCAN+rVV10": {"c_over_a": 1.531, "mean_u": 0.395, "least_and_most_buckling_of_a_column_A": [0.34, 0.63], "volume_per_cation_site_A3": 23.19, "density_g_per_cm3": 3.385, "by_element": {"Al": {"coordination": 4.0, "bond_A": 1.909, "bader_charge_e": 2.49, "born_charge_11_33_e": [2.64, 2.76], "shift_against_N_pm_per_MV_per_cm": 0.28, "shift_against_N_pm_per_percent_of_strain": 1.09}, "Sc": {"coordination": 4.0, "bond_A": 2.074, "bader_charge_e": 1.88, "born_charge_11_33_e": [2.98, 3.26], "shift_against_N_pm_per_MV_per_cm": 0.45, "shift_against_N_pm_per_percent_of_strain": 2.28}, "Ca": {"coordination": 3.9, "bond_A": 2.249, "bader_charge_e": 1.41, "born_charge_11_33_e": [2.18, 2.08], "shift_against_N_pm_per_MV_per_cm": 0.1, "shift_against_N_pm_per_percent_of_strain": 0.67}, "Si": {"coordination": 4.0, "bond_A": 1.79, "bader_charge_e": 3.13, "born_charge_11_33_e": [3.19, 3.37], "shift_against_N_pm_per_MV_per_cm": 0.18, "shift_against_N_pm_per_percent_of_strain": 0.56}, "N": {"coordination": 3.7, "bond_A": 1.946, "bader_charge_e": -2.28, "born_charge_11_33_e": [-2.76, -2.93]}}, "largest_shear_stress_that_the_held_shape_leaves_GPa": 0.6, "effective_polar_frequency_11_33_per_cm": [606, 490], "ions'_part_of_the_permittivity_33": {"linear": 7.81, "between fields of ±1 MV/cm": 7.79}, "with_the_ions_clamped": {"e33_C_per_m2": -0.51, "C33_GPa": 363}, "ions'_part_of_e33_C_per_m2": {"linear": 3.03, "between strains of ±0.5%": 3.03}}}}, "changes": {"from": "AlN with Sc on 33.3% of the cation sites, stress-free", "the wurtzite phase's static permittivity along c": {"r²SCAN+rVV10": 0.1, "r²SCAN": 0.13, "PBEsol": 0.07, "LDA": 0.05, "HSE06": 0.07, "methods_agree_on_the_sign": "too close to tell"}, "the wurtzite phase's e33, in C/m²": {"r²SCAN+rVV10": 0.0, "r²SCAN": 0.02, "PBEsol": -0.04, "LDA": -0.05, "HSE06": -0.01, "methods_agree_on_the_sign": "no"}, "the wurtzite phase's d33 with its plane clamped, in pm/V": {"r²SCAN+rVV10": 0.11, "r²SCAN": 0.24, "PBEsol": -0.24, "LDA": -0.39, "HSE06": 0.05, "methods_agree_on_the_sign": "no"}, "the wurtzite phase's thickness coupling kt², in %": {"r²SCAN+rVV10": 0.0, "r²SCAN": 0.3, "PBEsol": -0.6, "LDA": -0.9, "HSE06": -0.1, "methods_agree_on_the_sign": "no"}, "the wurtzite phase's C33, in GPa": {"r²SCAN+rVV10": -2, "r²SCAN": -3, "PBEsol": 0, "LDA": 1, "HSE06": -2, "methods_agree_on_the_sign": "too close to tell"}}, "r²SCAN+rVV10_structure_of_the_wurtzite_phase": {"cell_A": [[9.812, 0.0, 0.0], [0.0, 11.33, 0.0], [0.0, 0.0, 10.014]], "fractional_positions": {"Al": "0.9984 0.0115 0.0030; 0.1674 0.2425 0.0014; 0.9966 0.1604 0.2514; 0.9928 0.0068 0.5024; 0.1539 0.2528 0.5027; 0.9960 0.1707 0.7534; 0.1658 0.4074 0.7563; 0.1598 0.9270 0.2546; 0.9909 0.4913 0.5188; 0.9929 0.6683 0.7388; 0.1600 0.9258 0.7522; 0.3342 0.1698 0.2627; 0.5068 0.4109 0.2588; 0.5101 0.2501 0.4992; 0.3396 0.4948 0.0077; 0.5025 0.7471 0.9980; 0.5096 0.9207 0.2598; 0.5138 0.7499 0.5050; 0.5056 0.9118 0.7448; 0.8317 0.2442 0.9988; 0.6681 0.1626 0.2592; 0.6740 0.9988 0.5039; 0.8329 0.2504 0.5039; 0.6718 0.1654 0.7483; 0.6584 0.4979 0.9972; 0.8323 0.9233 0.2563; 0.6800 0.5017 0.5042; 0.8286 0.7524 0.5166; 0.6732 0.6675 0.7542; 0.8378 0.9256 0.7489", "Sc": "0.1612 0.4048 0.2395; 0.9979 0.4915 0.9763; 0.1627 0.7578 0.9876; 0.1620 0.7565 0.5076; 0.3344 0.9973 0.0081; 0.5015 0.2531 0.0020; 0.3363 0.9990 0.4822; 0.3311 0.1629 0.7353; 0.5046 0.4176 0.7375; 0.3380 0.6755 0.2374; 0.3300 0.4964 0.4852; 0.3364 0.6666 0.7500; 0.6690 0.9992 0.9976; 0.8282 0.4060 0.2474; 0.8312 0.7576 0.9847; 0.6659 0.6705 0.2436", "Ca": "0.9947 0.6671 0.2599", "Si": "0.8294 0.4114 0.7553", "N": "0.9959 0.0027 0.1947; 0.1661 0.2266 0.1919; 0.9929 0.1686 0.4437; 0.1434 0.4122 0.4487; 0.9976 0.0100 0.6915; 0.1486 0.2528 0.6913; 0.9987 0.1744 0.9431; 0.1854 0.4043 0.9487; 0.9926 0.4856 0.1763; 0.1738 0.7739 0.1941; 0.9859 0.6560 0.4973; 0.1470 0.9283 0.4421; 0.9886 0.4848 0.7177; 0.1563 0.7603 0.7173; 0.9971 0.6637 0.9304; 0.1541 0.9363 0.9391; 0.3391 0.0046 0.2285; 0.5025 0.2464 0.2146; 0.3311 0.1867 0.4563; 0.5217 0.4138 0.4537; 0.3346 0.9828 0.6934; 0.5154 0.2427 0.6891; 0.3276 0.1677 0.9430; 0.4981 0.4252 0.9420; 0.3460 0.4888 0.2046; 0.5041 0.7706 0.1846; 0.3467 0.6776 0.4543; 0.5220 0.9094 0.4479; 0.3161 0.4920 0.6916; 0.5186 0.7494 0.6929; 0.3425 0.6574 0.9628; 0.5007 0.9023 0.9324; 0.6668 0.0048 0.2079; 0.8309 0.2310 0.1882; 0.6726 0.1642 0.4504; 0.8340 0.4126 0.4566; 0.6705 0.0020 0.6960; 0.8325 0.2594 0.6969; 0.6751 0.1707 0.9348; 0.8106 0.4042 0.9303; 0.6553 0.4914 0.1849; 0.8209 0.7733 0.1872; 0.6742 0.6645 0.4558; 0.8359 0.9161 0.4512; 0.6957 0.5030 0.6955; 0.8293 0.7588 0.7091; 0.6558 0.6570 0.9428; 0.8482 0.9335 0.9338"}}, "run_times": ["one phase's search with PET-MAD, and its r²SCAN+rVV10 relaxations in our DFT code, 2 runs (96 atoms): 128 to 296 s each on 8 vCPUs (Intel Xeon).", "r²SCAN+rVV10 relaxations and responses to fields and strains, for 1 phase, in our DFT code (96 atoms): 903 s on 16 vCPUs (AMD EPYC).", "the phases relaxed again in r²SCAN, in our DFT code, with steps from PET-MAD (96 atoms): 42 s on 8 vCPUs (Intel Xeon).", "r²SCAN relaxations and responses to fields and strains, for 1 phase, in our DFT code (96 atoms): 463 s on 16 vCPUs (Intel Xeon).", "the phases relaxed again in PBEsol, in our DFT code, with steps from PET-MAD (96 atoms): 38 s on 8 vCPUs (AMD EPYC).", "PBEsol relaxations and responses to fields and strains, for 1 phase, in our DFT code (96 atoms): 476 s on 16 vCPUs (Intel Xeon).", "the phases relaxed again in LDA, in our DFT code, with steps from PET-MAD (96 atoms): 32 s on 8 vCPUs (AMD EPYC).", "LDA relaxations and responses to fields and strains, for 1 phase, in our DFT code (96 atoms): 421 s on 16 vCPUs (Intel Xeon).", "HSE06 relaxations and responses to fields and strains, for 1 phase, in our DFT code (96 atoms): 5,178 s on 16 vCPUs (AMD EPYC)."]}